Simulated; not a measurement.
{"material": "amorphous Sb₃₁Ge₁₁S₃₃Se₂₅", "family": "selector and phase-change alloys", "design": {"base": "S", "second": "Sb", "second_percent": 31, "third": "Ge", "third_percent": 11, "fourth": "Se", "fourth_percent": 25}, "nominal_atomic_percent": {"Ge": 11.0, "S": 33.0, "Sb": 31.0, "Se": 25.0}, "method": "One cell of this glass, which learned potentials quenched from the melt and DFT then relaxed. One cell's values scatter about the glass's. The melts were cooled under a load, which was chosen to bring six trial glasses near their measured densities. So fast a quench leaves more disorder than a real glass has, and the composition may really crystallise or unmix. VASP then calculated the cells in r²SCAN+rVV10 at one k-point, without spin. A cell counts as relaxed if no force is over 0.15 eV/Å. A learned potential proposes how the ions follow a strain or a field, and directions in which it slides are pinned. That can leave one cell's modulus a fifth too high. The moduli are Voigt's averages, an upper bound. Neighbours are counted within 0.4 Å of the sum of their covalent radii but not across four-membered rings, and their means are over the atoms. The mean bond length averages each kind of bond's median. The formation energy is from the elements' crystals and molecules, whose runs had their own cutoff and k-meshes, with no correction. The electrons' responses are plain r²SCAN's. The spectrum is of independent electrons on a finer mesh, with the empty bands raised by HSE06's shift. Tauc's line is fitted where α is 100,000 to 400,000 per cm. The index is at 1550 nm, from that spectrum alone. The index leaves out the defects' absorption, below the Tauc gap or under 0.25 eV in r²SCAN. A nearly gapless cell's index can be a fifth from the others'.", "check_against_measurements": {"summary": "Against measurements on chalcogenide films and glasses, this method's mean error, and its root-mean-square error in a change, were: density 3% low and 4% (32 cases, and 1 with no value); Young's modulus 14% low and 20% (32 cases); index 7% high and 11% (18 cases); dielectric constant κ 4% high and 24% (8 cases, and 2 with no value); Tauc gap 22% low and 29% (27 cases). Over amorphous materials of all sorts, they were 1% high and 2% for 50 bond lengths, and 1% high and 13% for 53 coordination numbers. Between like materials the Tauc gap did no better than predicting no change. There were too few cases to judge dielectric constant κ. No formation energy or thermal conductivity was compared.", "properties": {"density": {"bar": "met", "least_change_taken_as_resolved": "10%"}, "Young's modulus": {"bar": "missed, with an error in a change of 20%, against a bar of 13% and 44% for predicting no change", "least_change_taken_as_resolved": "22%"}, "refractive index": {"bar": "missed, with an error in a change of 11%, against a bar of 3.5% and 22% for predicting no change", "least_change_taken_as_resolved": "13%"}, "mean bond length": {"bar": "missed, with an error in a change of 2.7% among films, against a bar of 2% and 22% for predicting no change", "least_change_taken_as_resolved": "4%"}, "mean coordination number": {"bar": "missed, with an error in a change of 13% (15% among films), against a bar of 10% and 69% for predicting no change", "least_change_taken_as_resolved": "17%"}}, "failed": {"Tauc gap, between like materials": "an error in a change of 29%, against a bar of 9% and 24% for predicting no change"}}, "atoms_in_the_cell": {"Ge": 11, "S": 32, "Sb": 30, "Se": 24}, "density_g_per_cm3": 4.429, "mean_coordination": 2.619, "mean_bond_length_angstrom": 2.516, "formation_energy_ev_per_atom": -0.19, "failures": ["It gave no elastic constants. The learned potential, which proposes the ions' moves, kept sliding into other minima."], "structure_from_the_learned_potential": {"cubic_cell_side_angstrom": 14.051, "positions_angstrom": {"Ge": [[0.664, 10.831, 5.926], [13.803, 7.006, 1.289], [10.069, 12.417, 8.831], [11.381, 13.744, 0.261], [10.282, 5.752, 9.992], [1.589, 9.857, 2.314], [0.755, 7.209, 6.114], [10.969, 9.898, 6.521], [4.852, 6.578, 8.042], [6.35, 11.929, 4.005], [8.176, 5.915, 1.776]], "S": [[13.412, 2.211, 8.463], [3.439, 6.351, 2.852], [5.313, 7.392, 10.083], [10.05, 7.14, 1.536], [3.429, 2.519, 5.279], [12.329, 5.249, 10.685], [5.963, 11.433, 6.118], [6.861, 7.355, 2.828], [11.936, 3.798, 5.753], [6.91, 5.294, 0.047], [1.314, 12.738, 7.07], [1.403, 12.12, 1.904], [5.825, 4.599, 7.81], [9.508, 11.734, 6.794], [2.686, 6.039, 8.306], [4.503, 12.566, 9.342], [13.566, 9.134, 2.048], [6.588, 1.484, 9.475], [10.803, 9.422, 12.181], [0.184, 1.384, 4.882], [9.969, 1.135, 1.168], [5.149, 13.789, 3.701], [13.371, 0.674, 0.052], [5.525, 10.437, 2.545], [10.831, 13.298, 12.166], [8.937, 6.146, 11.703], [1.896, 8.551, 10.805], [8.473, 12.219, 3.394], [11.798, 4.145, 0.186], [1.519, 7.119, 13.91], [10.486, 7.785, 9.055], [13.573, 5.935, 7.773]], "Sb": [[8.534, 0.426, 11.049], [12.84, 13.416, 7.03], [0.605, 12.666, 13.618], [12.341, 1.243, 3.151], [2.247, 1.428, 3.41], [6.574, 4.378, 4.908], [7.053, 3.787, 10.568], [2.688, 9.441, 8.672], [3.397, 8.168, 1.096], [11.423, 6.148, 6.5], [8.878, 8.559, 10.876], [2.144, 12.114, 9.579], [0.333, 5.348, 3.373], [6.82, 2.847, 0.321], [9.614, 11.311, 13.137], [11.825, 4.108, 3.163], [5.697, 10.725, 11.935], [7.934, 5.829, 7.065], [7.432, 9.596, 6.97], [0.273, 3.619, 6.616], [3.553, 4.688, 1.045], [7.713, 9.437, 1.837], [11.629, 6.559, 13.725], [0.961, 1.566, 10.285], [4.598, 0.706, 10.799], [4.971, 0.716, 6.018], [4.084, 12.674, 0.622], [12.322, 3.175, 11.996], [3.084, 6.412, 10.743], [8.548, 0.648, 3.298]], "Se": [[12.654, 7.547, 4.731], [2.544, 0.359, 13.42], [1.327, 3.375, 1.769], [8.4, 11.509, 10.238], [4.925, 2.823, 2.18], [10.515, 0.828, 4.965], [6.307, 12.938, 13.159], [12.382, 11.849, 9.076], [8.483, 3.987, 3.103], [3.307, 10.72, 13.093], [5.453, 7.811, 6.145], [9.404, 4.078, 8.522], [2.414, 9.999, 4.593], [9.122, 8.84, 5.157], [12.661, 11.567, 5.006], [9.007, 2.841, 12.046], [7.232, 2.027, 5.912], [11.459, 11.571, 1.082], [5.088, 3.142, 12.399], [3.176, 2.2, 9.141], [0.866, 3.59, 11.915], [9.981, 0.726, 8.913], [6.89, 8.873, 13.389], [0.221, 9.224, 7.663]]}}, "structure_relaxed_by_dft": {"cubic_cell_side_angstrom": 14.034, "positions_angstrom": {"Ge": [[0.833, 10.824, 6.014], [13.622, 7.004, 1.376], [10.288, 12.109, 9.137], [11.266, 13.81, 0.192], [10.313, 5.923, 10.06], [1.375, 9.973, 2.31], [0.984, 7.065, 6.111], [11.048, 9.761, 6.563], [5.181, 6.483, 7.961], [6.338, 11.85, 3.993], [8.017, 5.816, 1.677]], "S": [[13.339, 2.182, 8.532], [3.27, 6.47, 2.766], [5.775, 7.376, 9.965], [9.892, 7.046, 1.453], [3.424, 2.487, 5.254], [12.404, 5.448, 10.636], [6.019, 11.407, 6.136], [6.78, 7.268, 2.816], [11.88, 3.716, 5.878], [6.724, 5.273, 13.952], [1.851, 12.641, 6.932], [1.079, 12.219, 2.005], [5.838, 4.409, 7.725], [9.608, 11.524, 6.978], [3.005, 6.225, 8.461], [4.751, 12.464, 9.359], [13.357, 9.122, 2.139], [6.546, 1.621, 9.378], [10.554, 9.433, 12.394], [0.254, 1.153, 4.722], [9.822, 1.198, 1.101], [5.165, 13.742, 3.7], [13.219, 0.784, 13.955], [5.463, 10.374, 2.542], [10.597, 13.22, 12.142], [9.129, 6.063, 11.929], [2.356, 8.687, 10.891], [8.472, 12.107, 3.397], [11.731, 4.15, 0.083], [1.29, 7.163, 13.888], [10.253, 7.951, 9.161], [0.099, 5.665, 7.822]], "Sb": [[8.393, 0.405, 10.902], [12.717, 13.504, 7.117], [0.583, 12.665, 13.608], [12.368, 1.198, 3.108], [2.329, 1.467, 3.264], [6.691, 4.432, 5.049], [7.147, 3.932, 10.304], [2.948, 9.395, 8.633], [3.142, 8.336, 0.996], [11.508, 6.029, 6.796], [8.579, 8.525, 11.178], [2.295, 12.128, 9.346], [0.279, 5.366, 3.491], [6.614, 2.817, 0.165], [9.363, 11.338, 13.302], [11.767, 4.045, 3.368], [5.525, 10.982, 11.477], [8.59, 6.041, 6.622], [7.464, 9.549, 6.996], [0.387, 3.518, 6.691], [3.386, 4.793, 0.98], [7.573, 9.304, 1.66], [11.491, 6.552, 13.634], [0.87, 1.457, 10.334], [4.594, 0.918, 10.863], [5.043, 0.749, 5.985], [3.983, 12.717, 0.616], [12.293, 3.286, 11.846], [3.56, 6.544, 10.838], [8.535, 0.562, 3.237]], "Se": [[12.701, 7.378, 4.924], [2.427, 0.502, 13.478], [1.206, 3.428, 1.766], [8.001, 11.259, 10.464], [4.798, 2.949, 2.136], [10.534, 0.689, 4.9], [6.106, 12.998, 13.084], [12.844, 12.065, 9.143], [8.366, 3.867, 2.908], [2.978, 10.89, 13.148], [5.473, 7.801, 6.066], [9.413, 4.186, 8.624], [2.385, 9.911, 4.504], [9.111, 8.763, 5.145], [12.787, 11.54, 5.164], [8.877, 2.709, 11.995], [7.347, 2.017, 5.878], [11.357, 11.678, 1.113], [4.866, 3.261, 12.214], [3.024, 2.03, 9.049], [0.869, 3.578, 11.847], [9.882, 0.495, 8.794], [6.592, 8.822, 13.341], [0.47, 9.13, 7.721]]}}, "run_times": ["melt and quench on a learned NEP in LAMMPS, and an anneal on PET-MAD-S 1.6, 6 runs (97 to 103 atoms): 733 to 1,381 s each on 4 vCPUs (AMD EPYC, Intel Xeon).", "r²SCAN+rVV10 relaxation in VASP, 6 runs (97 to 103 atoms): 1,044 to 3,124 s each on 16 vCPUs (AMD EPYC, Intel Xeon).", "r²SCAN response to a field in VASP, 4 runs (97 to 103 atoms): 1,404 to 3,698 s each on 16 vCPUs (AMD EPYC, Intel Xeon).", "r²SCAN+rVV10 force constants in VASP, 3 runs (97 to 103 atoms): 685 to 744 s each on 16 vCPUs (AMD EPYC).", "r²SCAN+rVV10 elastic constants in VASP, 5 runs (97 to 103 atoms): 622 to 1,628 s each on 16 vCPUs (AMD EPYC, Intel Xeon).", "HSE06 levels in VASP, 4 runs (97 to 103 atoms): 142 to 259 s each on 16 vCPUs (AMD EPYC, Intel Xeon).", "r²SCAN optical spectrum in VASP, 4 runs (97 to 103 atoms): 643 to 1,464 s each on 16 vCPUs (AMD EPYC).", "r²SCAN+rVV10 elastic constants in VASP, with no result: 217 s on 16 vCPUs (AMD EPYC)."]}